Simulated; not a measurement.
{"property": "core-level binding energies and their shifts (XPS)", "surface": "hydroxylated α-Al₂O₃(0001), with 15.3 bridging OH per nm²", "species": "AlH3(NEtMe2) ((ethyldimethylamine)trihydridoaluminium), adsorbed whole. Its Al is bonded to 1 O of the surface.", "structure_from": "r²SCAN+rVV10 in our DFT code relaxed it, after a search with a learned potential. It's the lowest structure found in which the adsorbate stays whole, and its reactions, which may lead lower, weren't searched for. In that functional it lies at -1.15 eV from the clean slab and the free adsorbate.", "series": ["Core levels after adsorption of compounds of Al on hydroxylated α-Al₂O₃(0001), with 15.3 bridging OH per nm², changing the ligands", "Core levels after adsorption of AlH3(NEtMe2) on the metals, nitrides and oxides that meet in selective deposition, changing the surface"], "slab": "The slab was cut from the bulk crystal, with 4 Al–O₃–Al layers, of which the lowest is held. Each outer Al was replaced by three H. Its back is bare and relaxed. Here its cell has 50 Al, 84 O, 35 H, 4 C and N in all, on 1.37 nm², which makes 0.73 of the added species per nm².", "definition": "A binding energy is the energy that takes one electron out of that atom's core shell, with the other electrons relaxed and the nuclei held, as in the main line of an X-ray photoelectron spectrum (XPS). It counts from the clean face's vacuum level, with the substrate's own lines held where they are on the clean face, as spectra are aligned in practice. A measured spectrum counts from the sample's Fermi level, and so lies several eV lower, so it's the distances between the lines here, the substrate's included, that compare with one. A shift is this line less the other, so that a positive one is a higher binding energy. Its initial-state part is the change in the depth of the shell's Kohn–Sham level without a hole, and its final-state part is the rest, which is negative where the hole is better screened. Satellites, multiplets and vibrations are left out.", "method": "Plane-wave PAW DFT in VASP 6.6.1, in r²SCAN, HSE06 and PBEsol, all on that one structure, with a cutoff of 450 eV, real-space projectors, Gaussian smearing of 0.05 eV, the Γ point, and the Coulomb kernel cut off across the vacuum. The PAW files are Al_GW, O, H, C and N_GW. Each energy is the difference of two self-consistent total energies, with and without the hole (ΔSCF). The hole is spherical and has no spin, and the rest of the core is frozen. The runs have no spin. The electron leaves the slab. Our own classical correction turns the thin slab, with a hole in every cell, into a thick solid with one hole. It treats the hole as a charge in a layered dielectric (after Komsa and Pasquarello, Phys. Rev. Lett. 110, 095505, 2013), whose permittivity is the slab's own answer to a field in r²SCAN. With a hole the bands' fillings are held, with few or no empty bands, so VASP's warnings of too few bands and of their order are expected. The energy is minimised until a step gains under 3 meV, or for at most 16 steps (twice, if those still gain over 30), in PBEsol from the ground state's orbitals, and then in each other functional from the last one's. That aims at the state which grows out of the ground state, though where the hole pulls an empty level down, electrons can drift into it. Charges are Bader's, from critic2, and count the hole's own. They're only a rough guide to a shift, since a hole makes its atom's basin swell, and the border between two atoms of one element moves easily. So a species' gain of Bader electrons overstates what the hole draws from the slab, most of all where its atom is bonded to the surface. A bond here is a distance within about 0.4 Å of the sum of two covalent radii.", "scale": "The calculation gives only differences, so each functional is made to match one measured line of each element, which no shift depends on: Al 2p3/2 at 72.7 eV from the Fermi level in aluminium (as given by Preobrajenski et al., 2021), with HSE06 made to match r²SCAN on AlCl3 gas instead; N 1s at 405.52 eV in NH3 gas (as given by Jana and Herbert, 2023); C 1s at 290.84 eV in CH4 gas (as given by Wang and Chong, 2025); O 1s at 539.9 eV in H2O gas (as given by Ozaki et al., 2016). ", "known_errors": "Our lab check was on OH, water and small molecules on oxides, half of them on TiO₂. r²SCAN missed 14 measured shifts between two lines of one element in one sample by 0.30 eV on average, or 11% of their mean size (HSE06 by 0.31 eV and PBEsol by 0.29 eV), and by 1.1 at most, and had the right sign in 14 of the 14 of 0.2 eV or more. It missed 4 distances between lines of unlike elements by 0.34 eV on average, or 0.16% (HSE06 by 0.26 eV and PBEsol by 0.53 eV), and by 0.5 at most. That met our own marks. It had no case like this one, with such a species on this sort of substrate, so these values' errors may be larger. The scale of Al is set in a metallic crystal, and carries over to other materials less well. On such scales r²SCAN's binding energies of gases were off from measurements by -0.1 to +0.1 eV for Sn, -1.2 to -0.3 eV for Ti, -1.1 to -0.3 eV for Cr, +0.3 to +0.4 eV for Fe and +0.2 to +0.9 eV for Co (at most 0.3%), and no other element was tested. A distance between such a line and another element's has that error too, and shifts between like compounds should be surer. On the molecules by which we chose the PAW files, r²SCAN's shifts differed on average from those of all-electron PySCF, whose whole core relaxes, by 0.15 eV for Al (6%; 6 molecules; 0.09 eV in the final-state part alone), 0.04 eV for N (1%; 8 molecules; 0.02 eV in the final-state part alone), 0.05 eV for C (1%; 10 molecules; 0.03 eV in the final-state part alone) and 0.03 eV for O (2%; 8 molecules; 0.05 eV in the final-state part alone). In tests on a few insulators and semiconductors, a line moved by 0.03 eV on average and 0.16 at most with the holes twice as far apart, at the same coverage (21 holes, in PBEsol); by 0.03 eV on average and 0.10 at most with a thicker slab (9 holes, in PBEsol); by 0.01 eV on average and 0.08 at most with a finer k-mesh (15 holes, in PBEsol); by 0.03 eV on average and 0.13 at most with a cutoff of 600 eV and exact projectors (9 holes, in r²SCAN). Between our thin slabs of one compound, the distance of the substrate's own lines from each other varies by up to about 0.4 eV (0.7 in SrTiO₃). No shift of a surface species from a free molecule was checked against measurements, and such a one also has the error of the face's vacuum level. The lines are for this coverage, and include the field of the species in the other cells. In three PBEsol tests outside metals, a quarter of the coverage moved a line by 0.14 to 0.37 eV, or 14 to 27% of the species' change to the vacuum level. A line also depends on its structure: bonds 0.02 Å shorter moved one molecule's Hf 4f by 0.22 eV.", "substrate": {"about": "Its own lines are of a hole on one atom near the clean slab's middle, which is only 4 Å under its outermost atoms, moved by their initial-state shifts to the mean of that element's atoms there.", "binding_energy_eV": {"Al 2p3/2": {"r²SCAN": 77.52, "HSE06": 77.42, "PBEsol": 77.28}, "O 1s": {"r²SCAN": 534.24, "HSE06": 534.16, "PBEsol": 534.34}}, "standard_deviation_of_those_atoms'_levels_in_r²SCAN_eV": {"Al": 0.13, "O": 0.04}, "electronic_permittivity_in_the_slab's_middle_in_r²SCAN": 3.1, "change_of_the_vacuum_level_from_the_clean_face's_in_r²SCAN_eV": -0.3}, "lines": [{"line": "Al 2p3/2", "atom": "Al1", "which_is": "Al in AlH3(NEtMe2), bonded to 3 H and N, and to O of the surface", "atoms_like_it_with_itself": 1, "bond_lengths_ang": {"H": [1.62, 1.62, 1.64], "N": [2.23], "surface O": [1.99]}, "height_over_the_clean_face's_outermost_heavy_atom_ang": 2.1, "binding_energy_eV": {"r²SCAN": 77.36, "HSE06": 77.31, "PBEsol": 77.26}, "shifts": [{"from": "the substrate's own line", "eV": {"r²SCAN": -0.16, "HSE06": -0.11, "PBEsol": -0.02}, "initial-state_part_in_r²SCAN_eV": -0.01, "final-state_part_in_r²SCAN_eV": -0.15}, {"from": "free AlH3(NEtMe2)'s Al bonded to 3 H and N", "eV": {"r²SCAN": -1.05, "HSE06": -1.05, "PBEsol": -1.09}, "initial-state_part_in_r²SCAN_eV": 0.07, "final-state_part_in_r²SCAN_eV": -1.12}], "in_r²SCAN": {"bader_charge_without_and_with_the_hole_e": [2.29, 2.31], "species'_gain_of_bader_electrons_with_the_hole": 0.2, "correction_for_the_hole's_images_already_included_eV": 2.57}}, {"line": "N 1s", "atom": "N2", "which_is": "N in AlH3(NEtMe2), bonded to 3 C and Al", "atoms_like_it_with_itself": 1, "bond_lengths_ang": {"C": [1.47, 1.47, 1.48], "Al": [2.23]}, "height_over_the_clean_face's_outermost_heavy_atom_ang": 4.3, "binding_energy_eV": {"r²SCAN": 404.71, "HSE06": 404.76, "PBEsol": 404.86}, "shifts": [{"from": "free AlH3(NEtMe2)'s N bonded to 3 C and Al", "eV": {"r²SCAN": -1.61, "HSE06": -1.64, "PBEsol": -1.61}, "initial-state_part_in_r²SCAN_eV": -0.91, "final-state_part_in_r²SCAN_eV": -0.7}], "in_r²SCAN": {"bader_charge_without_and_with_the_hole_e": [-1.21, -1.19], "species'_gain_of_bader_electrons_with_the_hole": 0.09, "correction_for_the_hole's_images_already_included_eV": 2.81}}, {"line": "C 1s", "atom": "C3", "which_is": "C in AlH3(NEtMe2), bonded to 2 H, N and C", "atoms_like_it_with_itself": 1, "bond_lengths_ang": {"H": [1.09, 1.1], "N": [1.48], "C": [1.52]}, "height_over_the_clean_face's_outermost_heavy_atom_ang": 4.7, "binding_energy_eV": {"r²SCAN": 290.89, "HSE06": 290.92, "PBEsol": 290.9}, "shifts": [{"from": "free AlH3(NEtMe2)'s C bonded to 2 H, N and C", "eV": {"r²SCAN": -1.18, "HSE06": -1.18, "PBEsol": -1.18}, "initial-state_part_in_r²SCAN_eV": -0.51, "final-state_part_in_r²SCAN_eV": -0.67}], "in_r²SCAN": {"bader_charge_without_and_with_the_hole_e": [0.3, -0.78], "species'_gain_of_bader_electrons_with_the_hole": 0.07, "correction_for_the_hole's_images_already_included_eV": 2.83}}, {"line": "C 1s", "atom": "C4", "which_is": "C in AlH3(NEtMe2), bonded to 3 H and N", "atoms_like_it_with_itself": 2, "bond_lengths_ang": {"H": [1.09, 1.09, 1.1], "N": [1.47]}, "height_over_the_clean_face's_outermost_heavy_atom_ang": 4.8, "binding_energy_eV": {"r²SCAN": 290.76, "HSE06": 290.77, "PBEsol": 290.73}, "shifts": [{"from": "free AlH3(NEtMe2)'s C bonded to 3 H and N", "eV": {"r²SCAN": -1.24, "HSE06": -1.24, "PBEsol": -1.24}, "initial-state_part_in_r²SCAN_eV": -0.58, "final-state_part_in_r²SCAN_eV": -0.66}], "in_r²SCAN": {"bader_charge_without_and_with_the_hole_e": [0.29, -0.79], "species'_gain_of_bader_electrons_with_the_hole": 0.08, "correction_for_the_hole's_images_already_included_eV": 2.85}}, {"line": "C 1s", "atom": "C5", "which_is": "C in AlH3(NEtMe2), bonded to 3 H and C", "atoms_like_it_with_itself": 1, "bond_lengths_ang": {"H": [1.09, 1.09, 1.09], "C": [1.52]}, "height_over_the_clean_face's_outermost_heavy_atom_ang": 4.1, "binding_energy_eV": {"r²SCAN": 289.93, "HSE06": 289.94, "PBEsol": 289.92}, "shifts": [{"from": "free AlH3(NEtMe2)'s C bonded to 3 H and C", "eV": {"r²SCAN": -1.04, "HSE06": -1.04, "PBEsol": -1.06}, "initial-state_part_in_r²SCAN_eV": -0.33, "final-state_part_in_r²SCAN_eV": -0.71}], "in_r²SCAN": {"bader_charge_without_and_with_the_hole_e": [-0.02, -1.12], "species'_gain_of_bader_electrons_with_the_hole": 0.06, "correction_for_the_hole's_images_already_included_eV": 2.79}}, {"line": "O 1s", "atom": "O6", "which_is": "surface O bonded to H and 2 Al, and to Al of the species", "atoms_like_it_with_itself": 1, "bond_lengths_ang": {"H": [0.98], "Al": [1.89, 2.09], "species Al": [1.99]}, "hydrogen_bonds": ["donated to O, 2.02 Å from the H", "donated to O, 2.06 Å from the H"], "height_over_the_clean_face's_outermost_heavy_atom_ang": 0.1, "binding_energy_eV": {"r²SCAN": 536.18, "HSE06": 536.08, "PBEsol": 536.13}, "shifts": [{"from": "the substrate's own line", "eV": {"r²SCAN": 1.94, "HSE06": 1.93, "PBEsol": 1.79}, "initial-state_part_in_r²SCAN_eV": 1.49, "final-state_part_in_r²SCAN_eV": 0.45}], "in_r²SCAN": {"bader_charge_without_and_with_the_hole_e": [-1.56, null], "correction_for_the_hole's_images_already_included_eV": 2.34}}], "agreement_of_the_functionals": {"shifts_whose_sign_they_agree_on": 6, "shifts_whose_sign_they_disagree_on": 0, "other_shifts_within_0.1_eV_of_zero_in_one_or_more": 1, "their_mean_span": "0.06 eV, or 5% of the shifts' mean size"}, "clean_face's_top_atoms'_binding_energies_in_r²SCAN_eV": ["O bonded to H and 2 Al, 0.0 Å deep: 535.89", "Al bonded to 6 O, 0.9 Å deep: 77.47", "Al bonded to 6 O, 1.2 Å deep: 77.80", "O bonded to 4 Al, 2.2 Å deep: 534.48"], "structure": {"about": "In Å, with z along the outward normal. The atoms with lines are numbered, and the rest of the species and the slab's nearest atoms follow.", "cell_ang": [[12.576, 0.0, 0.0], [-6.288, 10.891, 0.0], [0.0, 0.0, 23.0]], "atoms": ["Al1 0.00 0.00 0.00", "N2 -0.28 -0.10 2.21", "C3 -1.53 -0.81 2.58", "C4 -0.38 1.28 2.70", "C5 -1.69 -2.19 1.99", "O6 0.07 0.06 -1.99", "H 1.08 1.18 0.23", "H -1.57 0.45 0.05", "H 0.55 -1.52 0.10", "C 0.89 -0.74 2.82", "H -2.61 -2.64 2.38", "H -0.87 -2.86 2.24", "H -1.77 -2.15 0.90", "H -2.35 -0.17 2.24", "H -1.59 -0.86 3.68", "H 0.99 -1.76 2.46", "H 1.78 -0.19 2.51", "H 0.82 -0.74 3.91", "H 0.55 1.81 2.49", "H -0.58 1.30 3.78", "H -1.20 1.79 2.18", "H 0.82 0.68 -2.15", "H -2.39 -0.09 -1.24", "H -1.53 1.83 -1.22", "Al 0.40 -1.49 -3.01", "H 2.02 -1.78 -1.23", "H -0.34 -2.79 -1.25", "H 1.24 2.65 -1.23", "Al -1.43 0.60 -3.35", "O -2.55 -0.37 -2.16", "O -1.65 2.06 -2.15", "H 3.10 0.29 -1.24", "O -0.98 -0.99 -4.22", "O 1.94 -1.95 -2.17", "O 1.51 -0.51 -4.23", "O -0.73 -2.58 -2.10", "O 2.83 0.53 -2.13", "O -0.22 1.73 -4.24", "O 1.04 2.73 -2.17", "H -2.85 -2.43 -2.06", "Al -0.51 3.20 -2.97", "H -1.50 -4.77 -1.23", "H 1.63 -3.99 -2.06", "Al 3.11 -0.97 -3.31", "Al 1.30 1.12 -5.10"]}, "run_times": ["the ground state of a slab in VASP, in PBEsol and then r²SCAN and then HSE06, with its answer to a field (174 atoms): 2,179 s on 16 vCPUs (Intel Xeon).", "a core hole of a slab in VASP, in PBEsol and then r²SCAN and then HSE06, 6 runs (174 atoms): 793 to 1,571 s each on 16 vCPUs (AMD EPYC, Intel Xeon)."]}